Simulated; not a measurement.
{"formula": "BaCu3O4", "space_group": "Cmmm", "property": "electric field gradients and quadrupole couplings", "method": {"name": "r²SCAN", "program": "dft", "known_error": "In our tests on 74 crystals, none a known magnet or with a U, 83 quadrupole couplings lay typically 10% from the measured ones, but small ones can be far off, and in four salts with nearly degenerate d orbitals Fe's Mössbauer splittings were mostly 1.6 to 3 times too large."}, "notes": ["The gradients are for atoms at rest. Vzz is the tensor's principal value of largest size. A coupling is the size of eQVzz/h, for the isotope's tabulated quadrupole moment Q (Stone, IAEA, INDC(NDS)-0833, 2021). A site's number counts its element's sites in the structure's order.", "The gradients are those of the magnetic state, whose order, uneven filling of the orbitals or slight distortion can give a site a gradient or an asymmetry that the structure's symmetry forbids. Where it makes a site's atoms differ, the largest is given. An NQR line leaves out the hyperfine field of that order, which would split it.", "The remaining notes are on the crystal's structure and ground state.", "r²SCAN can choose the wrong magnetic order, or give one to a crystal that really has none."], "caution": "Some of these results are doubtful; see the notes after them.", "structure": {"cell": {"a": 5.508, "b": 10.973, "c": 3.955}, "sites": [["Ba", "2a", 0, 0, 0], ["Cu", "2c", 0.5, 0, 0.5], ["Cu", "4j", 0, 0.2472, 0.5], ["O", "8q", 0.2425, 0.3721, 0.5]], "relaxed_in": "r²SCAN", "starting_structure": "a calculated one from the Materials Project"}, "values": {"sites": {"Ba": {"Vzz_1e21_V_per_m2": -12.6, "asymmetry": 0.03, "isotope": "137Ba", "quadrupole_coupling_size_MHz": 71.9, "highest_NQR_line_MHz": 35.9}, "Cu1": {"Vzz_1e21_V_per_m2": -0.93, "asymmetry": 0.63, "Vzz_axis": "along c", "isotope": "63Cu", "quadrupole_coupling_size_MHz": 4.94, "highest_NQR_line_MHz": 2.63}, "Cu2": {"Vzz_1e21_V_per_m2": -2.99, "asymmetry": 0.08, "Vzz_axis": "along c", "isotope": "63Cu", "quadrupole_coupling_size_MHz": 15.9, "highest_NQR_line_MHz": 7.96}, "O": {"Vzz_1e21_V_per_m2": 7.73, "asymmetry": 0.83, "isotope": "17O", "quadrupole_coupling_size_MHz": 4.79, "highest_NQR_line_MHz": 1.3}}}, "ground_state": {"method": "r²SCAN", "program": "dft", "energy_above_hull_meV_per_atom": 11, "magnetic_order": "antiferromagnetic"}, "notes_on_the_results": {"notes": ["By Löwdin's projections, Cu1's d orbitals hold 9.35 electrons, and dxy + dx²−y² − (dxz + dyz)/2 − dz² is −0.45, with z along the axis of Vzz; Cu2's d orbitals hold 9.31 electrons, and dxy + dx²−y² − (dxz + dyz)/2 − dz² is −0.52, with z along the axis of Vzz. These counts move charge from anions to cations, so they compare only between sites with like neighbours, and to about 0.03 electron. A positive imbalance makes Vzz more positive, but uneven p orbitals, which aren't counted, often outweigh it.", "Where the asymmetry is near 1, Vzz's sign and axis say little.", "The remaining notes are on the crystal's structure and ground state.", "Learned potentials relaxed some other structures of this formula and put them higher, and DFT didn't calculate them, so one may still be lower.", "Without a U, the gap in r²SCAN of a compound with moments on an open d shell can be several times too narrow."]}, "run_times": {"this_property": ["r²SCAN single point with electric field gradients (16 atoms, 180 k-points, spin-polarised): 17 s on 16 vCPUs (Intel Xeon).", "r²SCAN single point (16 atoms, 180 k-points, spin-polarised): 27 s on 16 vCPUs (Intel Xeon).", "Together these used 12 vCPU-minutes."]}}